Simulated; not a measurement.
{"formula": "C6H13N3O11P2Zn2", "space_group": "P-1", "property": "relaxed structure and formation energy", "method": {"name": "r²SCAN+rVV10", "program": "dft", "known_error": "On molecular and organic crystals with hydrogen in our tests, none with a Hubbard U, it put 14 formation energies 0.1 eV per atom below their measured enthalpies, and made volumes 5% too small, on average. Its competing phases and elements may have used any of our builds. Put on one zero, their energies agreed within 0.13 meV per atom in nine of ten, but about one magnetic run in fifty ended in another state."}, "notes": ["The hull is built from a list of measured and predicted phases of these elements, in the same method. Most of those were relaxed by a learned potential and then loosely by DFT, which in a few left the potential's cell as it was.", "The formation energy leaves out zero-point energy, which matters with so much hydrogen, and in our tests those of compounds rich in N–H bonds lay 0.06 to 0.19 eV per atom below their measured enthalpies.", "An organic compound can lie far above the hull and still keep, since its bonds change only over high barriers.", "The groups are judged by their atoms' distances, and leave out bonds to metals.", "A label such as N1 counts that element's sites, in the structure's order.", "The formation energy is relative to N₂ molecules, H₂ molecules, hcp Zn, graphite, black P (measured enthalpies usually start from red P or else from white P, which lies higher) and O₂ molecules.", "Our list of phases has no other structure of this formula, so none was compared.", "The gap in r²SCAN+rVV10 is typically 20 to 30% too narrow, by our tests."], "values": {"formation_energy_eV_per_atom": -1.028, "energy_above_hull_meV_per_atom": 101, "cohesive_energy_eV_per_atom": 4.62, "band_gap_eV": 5.04, "gap_is_direct": true, "least_direct_gap_eV": 5.04, "density_g_per_cm3": 2.34, "volume_Å3_per_atom": 9.53, "magnetic_order": "none", "covalent_groups_of_non_metals_per_formula_unit": {"C6H10N3O2": 1, "HPO4": 1, "H2O": 1, "PO4": 1}, "dimensions_of_bonding": 2, "is_polar": false, "nearest_neighbours_Å": {"H–O": 0.97, "N–H": 1.03, "H–C": 1.08, "C–O": 1.25, "C–C": 1.37, "P–O": 1.52, "Zn–O": 1.9}, "neighbours": {"N1 and N2": "1 H at 1.04 to 1.05 Å and 2 C at 1.33 to 1.38 Å (C–N–C 109°)", "N3": "3 H (2 at 1.03 and 1 at 1.05 Å) and 1 C at 1.49 Å", "H1, H3, H5, H7 and H12": "1 C at 1.08 to 1.09 Å", "H2 and H6": "1 N at 1.04 to 1.05 Å, facing 1 O at 1.60 to 1.69 Å (N–H···O 173 to 179°)", "H4 and H11": "1 O at 0.99 to 1.00 Å, facing 1 O at 1.60 to 1.68 Å (O–H···O 173 to 177°)", "H8": "1 O at 0.97 Å, facing 1 O at 1.86 Å (O–H···O 152°)", "H9": "1 N at 1.03 Å, facing 1 O at 2.07 Å (N–H···O 154°)", "H10 and H13": "1 N at 1.03 to 1.05 Å, facing 1 O at 1.77 to 1.99 Å (N–H···O 145 to 164°)", "Zn1 and Zn2": "4 O at 1.90 to 1.97 Å [ZnO₄ tetrahedron, angles 94 to 120°]", "C1": "1 H at 1.08 Å, 1 C at 1.37 Å and 1 N at 1.37 Å (C–C–N 107°)", "C2": "2 C at 1.37 and 1.49 Å and 1 N at 1.38 Å", "C3": "1 H at 1.08 Å and 2 N at 1.33 Å (N–C–N 108°)", "C4": "2 H at 1.09 Å (107° apart) and 2 C at 1.49 and 1.53 Å (C–C–C 114°)", "C5": "1 H at 1.09 Å, 1 N at 1.49 Å and 2 C at 1.53 Å", "C6": "2 O at 1.25 and 1.27 Å (127° apart) and 1 C at 1.53 Å", "P1 and P2": "4 O at 1.52 to 1.58 Å", "O1": "1 H at 1.00 Å and 1 P at 1.58 Å", "O2, O3, O4, O6, O7, O9 and O10": "1 P at 1.52 to 1.55 Å and 1 Zn at 1.90 to 1.95 Å (P–O–Zn 118 to 159°)", "O5": "2 H at 0.97 and 0.99 Å (102° apart)", "O8": "1 C at 1.25 Å", "O11": "1 C at 1.27 Å and 1 Zn at 1.97 Å (C–O–Zn 120°)"}, "lowest_mixture_of_other_formulas": [{"formula": "NH4ZnPO4", "space_group": "P6_3", "share_of_atoms": 0.595, "formation_energy_eV_per_atom": -1.46}, {"formula": "NH4HCO3", "space_group": "Pccn", "share_of_atoms": 0.27, "formation_energy_eV_per_atom": -0.965, "structure_is_from": "the Materials Project"}, {"formula": "C", "share_of_atoms": 0.135}], "energy_above_that_mixture_meV_per_atom": 101}, "measured": ["Measured at an unlisted temperature: a = 8.601 Å, b = 9.001 Å, c = 9.908 Å, α = 84.75°, β = 83.34° and γ = 74.79° (Zhao et al., CrystEngComm, 2008; COD 7201803). The relaxed volume is 3.9% smaller. In the measured cell, the relaxed fractional coordinates put every atom but H within 0.16 Å of its measured place, and every H within 0.37 Å. A measured place of H is often rough, above all where it was found with X-rays, which hardly see H and put it too near the atom that it is bonded to.", "Measured: volume 9.92 Å³/atom (293 K, diffraction)."], "structure": {"cell": {"a": 8.575, "b": 8.933, "c": 9.623, "alpha": 85.71, "beta": 84.21, "gamma": 74.31}, "sites": [["N", "2i", 0.0257, 0.4811, 0.2755], ["N", "2i", 0.1404, 0.664, 0.7024], ["N", "2i", 0.3654, 0.1255, 0.123], ["H", "2i", 0.0488, 0.7976, 0.8842], ["H", "2i", 0.0835, 0.5653, 0.2952], ["H", "2i", 0.161, 0.4924, 0.5532], ["H", "2i", 0.1878, 0.857, 0.0795], ["H", "2i", 0.1719, 0.3506, 0.9569], ["H", "2i", 0.2318, 0.7166, 0.66], ["H", "2i", 0.2091, 0.5092, 0.0326], ["H", "2i", 0.2511, 0.0824, 0.7923], ["H", "2i", 0.2839, 0.1127, 0.2062], ["H", "2i", 0.3387, 0.0811, 0.0353], ["H", "2i", 0.3842, 0.1657, 0.7511], ["H", "2i", 0.4015, 0.3319, 0.1841], ["H", "2i", 0.4799, 0.0573, 0.1482], ["Zn", "2i", 0.2423, 0.0147, 0.5059], ["Zn", "2i", 0.4146, 0.6153, 0.3047], ["C", "2i", 0.0394, 0.7064, 0.8208], ["C", "2i", 0.0663, 0.3851, 0.164], ["C", "2i", 0.0995, 0.5503, 0.6457], ["C", "2i", 0.1999, 0.39, 0.054], ["C", "2i", 0.3668, 0.2905, 0.0908], ["C", "2i", 0.4994, 0.7073, 0.0269], ["P", "2i", 0.0765, 0.8671, 0.2875], ["P", "2i", 0.4665, 0.2565, 0.459], ["O", "2i", 0.0737, 0.8874, 0.1229], ["O", "2i", 0.1001, 0.1155, 0.6595], ["O", "2i", 0.1483, 0.9905, 0.3365], ["O", "2i", 0.1791, 0.7012, 0.3237], ["O", "2i", 0.3469, 0.1001, 0.8276], ["O", "2i", 0.3528, 0.8158, 0.5924], ["O", "2i", 0.3634, 0.1531, 0.422], ["O", "2i", 0.3761, 0.8199, 0.0257], ["O", "2i", 0.4073, 0.4172, 0.3875], ["O", "2i", 0.4556, 0.2707, 0.6195], ["O", "2i", 0.4754, 0.4073, 0.8851]], "relaxed_in": "r²SCAN+rVV10", "before_relaxation": {"source": "a measured one from the Crystallography Open Database", "space_group": "P-1", "cell": {"a": 8.601, "b": 9.001, "c": 9.908, "alpha": 84.75, "beta": 83.34, "gamma": 74.79}, "sites": [["N", "2i", 0.0279, 0.4779, 0.2711], ["N", "2i", 0.1369, 0.6662, 0.7066], ["N", "2i", 0.3718, 0.1293, 0.1324], ["H", "2i", 0.033, 0.782, 0.869], ["H", "2i", 0.074, 0.546, 0.291], ["H", "2i", 0.147, 0.507, 0.578], ["H", "2i", 0.152, 0.874, 0.102], ["H", "2i", 0.171, 0.337, 0.964], ["H", "2i", 0.203, 0.708, 0.679], ["H", "2i", 0.22, 0.49, 0.048], ["H", "2i", 0.242, 0.08, 0.795], ["H", "2i", 0.309, 0.12, 0.221], ["H", "2i", 0.346, 0.09, 0.065], ["H", "2i", 0.377, 0.159, 0.746], ["H", "2i", 0.392, 0.338, 0.17], ["H", "2i", 0.457, 0.072, 0.149], ["Zn", "2i", 0.2413, 0.0186, 0.5051], ["Zn", "2i", 0.4185, 0.6162, 0.3091], ["C", "2i", 0.0332, 0.7076, 0.8206], ["C", "2i", 0.071, 0.3827, 0.1642], ["C", "2i", 0.098, 0.5541, 0.6541], ["C", "2i", 0.2062, 0.3877, 0.055], ["C", "2i", 0.3703, 0.2913, 0.0867], ["C", "2i", 0.498, 0.7116, 0.0322], ["P", "2i", 0.0817, 0.8637, 0.2946], ["P", "2i", 0.471, 0.2566, 0.4557], ["O", "2i", 0.0724, 0.8918, 0.1355], ["O", "2i", 0.0915, 0.1212, 0.6483], ["O", "2i", 0.1569, 0.9827, 0.3397], ["O", "2i", 0.1833, 0.6984, 0.3219], ["O", "2i", 0.3377, 0.1031, 0.8253], ["O", "2i", 0.351, 0.8211, 0.5907], ["O", "2i", 0.3635, 0.1582, 0.4222], ["O", "2i", 0.3767, 0.8208, 0.0277], ["O", "2i", 0.4239, 0.4119, 0.3793], ["O", "2i", 0.455, 0.2743, 0.6102], ["O", "2i", 0.4763, 0.3993, 0.8796]]}}, "notes_on_the_results": {"notes": ["DFT reaches this structure both by itself and after a learned potential has taken the relaxation's first steps. No distortion of lower symmetry was looked for, except any that an order of spins or orbitals brings, so the crystal may be unstable against one.", "Through its 4 O, Zn1 shares corners with 4 P. Through its 4 O, Zn2 shares corners with 3 P. Through its 4 O, P1 shares corners with 3 Zn. Through its 4 O, P2 shares corners with 4 Zn. That count leaves out N and C.", "The strongest bonds, judged by their lengths, form layers and separate H₂O groups, and the shortest contact between those is H–O at 1.60 Å. That joins two of one kind of part, and not parts of different kinds. Between atoms other than H it is N–O at 2.65 Å.", "No moments survive from a start with parallel spins.", "The band gap is direct, at the zone-boundary point k = (0.5, 0, 0.5). The conduction bands are as low at a point near k = (−0.13, 0.08, 0.03), to within 0.01 eV. Here k is in the reciprocal axes of the conventional cell."]}, "run_times": {"relaxation_and_ground_state": ["The learned potential PET-MAD, first guess at the structure, which DFT may not use (74 atoms): 60 s on 4 vCPUs (AMD EPYC).", "r²SCAN+rVV10 single point, 2 runs (74 atoms, 18 k-points, spin-polarised): 23 to 24 s each on 16 vCPUs (AMD EPYC).", "r²SCAN+rVV10 relaxation, 3 runs (74 atoms): from 31 s (12 k-points, 11 steps) to 50 s (18 k-points, 12 steps) on 16 vCPUs, summing to 1.9 min.", "r²SCAN+rVV10 single point with band energies, 3 runs (74 atoms, 3×3×3 k-mesh): from 19 s (bands at 15 k-points) to 42 s (bands at 70 k-points) on 16 vCPUs (AMD EPYC), summing to 1.7 min.", "Together these used 74 vCPU-minutes."]}}